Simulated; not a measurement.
{"formula": "CeS", "space_group": "Fm-3m", "property": "relaxed structure and ground state", "method": {"name": "B3LYP", "program": "dft", "in_general": "The crystal is relaxed with density functional theory in a plane-wave PAW code, using B3LYP, a hybrid functional that was fitted to molecules, with a fifth of exact exchange, with spin. DFT starts from a learned potential's guess (PET-MAD or PET-OMat) where that lies near the starting structure, and from the starting structure too where the guess goes far. A few collinear magnetic orders are tried wherever a moment survives, and the relaxation keeps the starting symmetry unless such an order lowers it. All this is at 0 K, for perfectly ordered crystals, without zero-point energy, spin–orbit coupling, a Hubbard U or long-range dispersion forces. Here r²SCAN relaxes each crystal first and searches its magnetic orders. B3LYP then relaxes it again on a coarser k-mesh, and its energy is corrected to the usual mesh by the change that r²SCAN shows between the two. In HSE06, where we tested it, that leaves an error of about 2 meV per atom in an insulator, and up to 20 in a metal. Where both functionals give a crystal no moments and a gap of over 0.15 eV, and r²SCAN shows that the coarser mesh displaces its structure, that is corrected in the same way.", "caveats": ["Elemental Ce has several states of the f electrons in B3LYP, and we haven't checked that the lowest is found. So a formation energy is less sure than usual."]}, "notes": ["Ce's 4f electrons are in the valence. Functionals often place such levels poorly, and we haven't tested B3LYP on them.", "B3LYP began from r²SCAN's result, and ran on a coarser k-mesh. Its energy is corrected to the usual mesh by the change that r²SCAN shows between the two, which in a metal leaves it uncertain by 5 to 20 meV per atom.", "Elemental Ce has several states of the f electrons in B3LYP, and we haven't checked that the lowest is found. So a formation energy is less sure than usual."], "caution": "Some of these results are doubtful; see the notes after them.", "values": {"volume_Å3_per_atom": 25.43, "density_g_per_cm3": 5.62, "formation_energy_eV_per_atom": -2.347, "band_gap_eV": 0.0, "magnetic_order": "antiferromagnetic", "net_spin_moment_μB_per_formula_unit": 0.0, "largest_atomic_spin_moment_μB": 1.04}, "structure": {"cell": {"a": 5.881}, "sites": [["Ce", "4a", 0, 0, 0], ["S", "4b", 0.5, 0.5, 0.5]], "relaxed_in": "B3LYP", "starting_structure": "a measured one from the Crystallography Open Database", "before_relaxation": {"space_group": "Fm-3m", "cell": {"a": 5.778}, "sites": [["Ce", "4a", 0, 0, 0], ["S", "4b", 0.5, 0.5, 0.5]]}}, "measured": ["Measured at an unlisted temperature: a = 5.778 Å (Wyckoff, Crystal Structures, volume 1, 1963; COD 9008614). The relaxed volume is 5.4% larger."], "notes_on_the_results": {"notes": ["Relaxed CeS: space group Fm-3m, 2 atoms in the primitive cell, 25.43 Å³ per atom, 5.62 g/cm³", "Neighbours: Ce has 6 S at 2.94 Å [CeS₆ octahedron]. S has 6 Ce at 2.94 Å.", "Formation energy: −2.347 eV per atom, from double hcp Ce (space group P6_3/mmc, ferromagnetic in the lowest state that our search found in B3LYP; B3LYP puts this form 18 meV per atom lower than fcc Ce) and orthorhombic S₈ (space group Fddd).", "Magnetism: antiferromagnetic, with no net moment. Spins are opposed in 2/3 of the Ce–Ce pairs at 4.16 Å and in 1/3 at 5.88 Å. The pairs that S bridges at over 140° are Ce–S–Ce at 5.88 Å (180°), 1/3 opposed. The moments within atomic spheres, whose radii are about 0.4 of each atom's shortest bond and so grow with it, are Ce ±1.04 μB. r²SCAN searched the magnetic orders from five collinear starts, and its best with opposed spins was then relaxed in B3LYP, as were parallel spins. In B3LYP it lies 2.0 meV per Ce below them, give or take 40 on these k-meshes, which is too little to rank them. In r²SCAN itself, the best order with opposed spins lies 13.1 meV per Ce below parallel spins.", "A second start, from d or f orbitals that a U had ordered, didn't converge. So a lower state with a gap may have been missed, which can lie 0.1 eV per atom or more below this one.", "r²SCAN had relaxed the crystal to 24.49 Å³ per atom.", "Band gap (B3LYP): none, so it is a metal. The run keeps the crystal's symmetry, so it would miss a gap that needs orbitals or charges to order."], "on_the_method": {"caveats": ["A second start, from d or f orbitals that a U had ordered, didn't converge. So a lower state with a gap may have been missed, which can lie 0.1 eV per atom or more below this one."]}}, "run_times": {"this_calculation": ["r²SCAN single point, 11 runs: from 2 s (2 atoms, 10×10×10 k-mesh, light settings) to 1.8 min (8 atoms, 432 k-points, spin-polarised) on 4 vCPUs, summing to 6.1 min.", "r²SCAN single point (8 atoms, 1,024 k-points, spin-polarised): 57 s on 16 vCPUs (Intel Xeon).", "r²SCAN relaxation, 2 runs (2 atoms, spin-polarised): 22 s (2,000 k-points, 6 steps) and 28 s (16×16×16 k-mesh, 4 steps) on 4 vCPUs (AMD EPYC).", "r²SCAN relaxation (4 atoms, 2,048 k-points, spin-polarised, 4 steps): 56 s on 16 vCPUs (AMD EPYC).", "r²SCAN+U single point, 14 runs: from 3 s (2 atoms, 6×6×6 k-mesh, spin-polarised) to 34 s (4 atoms, 2,048 k-points, spin-polarised) on 4 vCPUs, summing to 2.6 min.", "r²SCAN+U single point (8 atoms, 1,024 k-points, spin-polarised): 53 s on 16 vCPUs (Intel Xeon).", "r²SCAN+U search for the lowest filling of the orbitals, 2 runs (spin-polarised, light settings): 8 s (8 atoms, 16 k-points) and 11 s (2 atoms, 4×4×4 k-mesh) on 4 vCPUs.", "B3LYP single point, 3 runs (spin-polarised): from 2.4 min (2 atoms, 1,024 k-points) to 8.7 min (8 atoms, 256 k-points) on 16 vCPUs, summing to 16 min.", "PBEsol+U single point, 4 runs (spin-polarised): from 2 s (2 atoms, 4×4×4 k-mesh) to 18 s (8 atoms, 16 k-points) on 4 vCPUs, summing to 28 s.", "PBEsol+U search for the lowest filling of the orbitals, 2 runs (spin-polarised, light settings): 3 s (2 atoms, 4×4×4 k-mesh) and 16 s (8 atoms, 16 k-points) on 4 vCPUs (AMD EPYC).", "B3LYP single point, unfinished (8 atoms, 256 k-points, spin-polarised): 5.0 h on 16 vCPUs (AMD EPYC).", "B3LYP relaxation, 2 runs (spin-polarised, 5 steps): 12 min (2 atoms, 1,024 k-points) and 24 min (8 atoms, 256 k-points) on 16 vCPUs (Intel Xeon).", "Together these used 95 vCPU-hours."]}}